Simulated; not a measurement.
{"formula": "Pd3AuTe6", "space_group": "R3", "property": "Mössbauer parameters", "of": {"nucleus": "197Au"}, "method": {"name": "r²SCAN+rVV10", "program": "dft", "known_error": "Those of linear gold(I) were 11 to 38% too small, and those of square-planar gold(III) up to 1.9 mm/s off, most of all where the measured one is near zero."}, "notes": ["Spin–orbit coupling is left out, which can move the gradients at and beside Au and Te. In our tests it moved some heavy elements' by next to nothing, and Bi's in Bi₂Se₃ by over half."], "values": {"sites": {"Au": {"isomer_shift_mm_per_s": null, "quadrupole_splitting_mm_per_s": 0.42, "Vzz_1e21_V_per_m2": 3.95, "asymmetry": 0, "Vzz_axis": "along c"}}}, "structure": {"cell": {"a": 7.006, "c": 17.835}, "sites": [["Pd", "3a", 0, 0, 0], ["Pd", "3a", 0, 0, 0.1984], ["Pd", "3a", 0, 0, 0.5047], ["Au", "3a", 0, 0, 0.7055], ["Te", "9b", 0.014, 0.3058, 0.1015], ["Te", "9b", 0.0238, 0.668, 0.2665]], "relaxed_in": "r²SCAN+rVV10", "starting_structure": "a calculated one from the Alexandria database"}, "ground_state": {"method": "r²SCAN+rVV10", "program": "dft", "energy_above_hull_meV_per_atom": 106, "magnetic_order": "none"}, "notes_on_the_results": {"notes": ["The parameters are for atoms at rest. Velocities are for the γ ray of 77.3 keV. The splitting has the sign of eQVzz, for the ground level's tabulated quadrupole moment Q of +547 mb (Stone, IAEA, INDC(NDS)-0833, 2021).", "At Au the isomer shift comes out as +1.03 mm/s.", "By Löwdin's projections in the DFT code, Au's d orbitals hold 9.60 electrons, and dxy + dx²−y² − (dxz + dyz)/2 − dz² is −0.03, with z along the axis of Vzz. These counts move charge from anions to cations, so they compare only between sites with like neighbours, and to about 0.03 electron. A positive imbalance makes Vzz more positive, but uneven p orbitals, which aren't counted, often outweigh it.", "The isomer shift is against a source in Pt, from the density at the nucleus by a straight line that is fitted to the measured shifts of 12 sites. It misses those by nearly a fifth of their range, so the shift isn't given as a value."]}, "run_times": {"this_property": ["r²SCAN+rVV10 single point with electric field gradients (10 atoms, 12×12×12 k-mesh): 2.4 min on 16 vCPUs (Intel Xeon).", "r²SCAN+rVV10 single point with electric field gradients on a coarser k-mesh as a check (10 atoms, 9×9×9 k-mesh): 73 s on 4 vCPUs (Intel Xeon).", "r²SCAN+rVV10 single point (10 atoms, 7×7×7 k-mesh): 15 s on 16 vCPUs (AMD EPYC).", "Together these used 47 vCPU-minutes."]}}